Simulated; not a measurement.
{"formula": "Ca2Ir4Ge3Si", "space_group": "P-4m2", "property": "orbital make-up of the electronic states", "method": {"name": "r²SCAN, with Löwdin's projections of the states", "program": "our DFT code", "known_error": "In our tests on 61 crystals, our DFT code and VASP agreed within 0.05 eV on a centre and 1 point on a share nine times in ten, but another choice of orbitals often changes a share by 10 to 60% of itself, and typically moves a centre by 0.1 eV, or by 0.3 for an early metal's d and 0.7 for a metal's p."}, "notes": ["Our DFT code projects the states on free atoms' orbitals, made orthogonal by Löwdin's method, and our own script averages over energy, so counts and shares are approximate.", "A shell's centre is the mean energy of the middle 80% of its filled states, over all its element's atoms, and its marks are the means around their 10% and 90% points. Its count includes its share of the bonds, so a formally empty shell has one too.", "Energies are from the Fermi level, and states are counted down to −12 eV, or −17 for Ge 4s, Ge 4p and Si 3p. A shell may have gaps between its marks, so its centre is a mean and needn't be a level. Weight in a distant band can pull a mark far out, and the centre too.", "Densities of states are of both spins, and are converged to about 5%, except beside narrow peaks and in dips. Those at the Fermi level are averaged over about 0.1 eV, so beside a steep edge they take in its tail.", "The rest of the states lies in shells that aren't named, such as most elements' outer s, or in no orbital, as between the atoms. Most metals' empty p shells aren't projected on, so their neighbours' counts and shares take in part of that weight.", "The empty d shell of Ca is projected on for the shares, and not for the counts.", "The d shell of Ca is wide enough to take in part of the neighbours' states, so its weight at the Fermi level can be too high.", "These states are calculated without spin–orbit coupling, which would split Ir 5d."], "structure": {"cell": {"a": 4.166, "c": 10.187}, "sites": [["Ca", "2g", 0, 0.5, 0.2499], ["Ir", "1a", 0, 0, 0], ["Ir", "1b", 0.5, 0.5, 0], ["Ir", "2g", 0, 0.5, 0.6254], ["Ge", "1c", 0.5, 0.5, 0.5], ["Ge", "2g", 0, 0.5, 0.8695], ["Si", "1d", 0, 0, 0.5]], "relaxed_in": "r²SCAN", "starting_structure": "a calculated one from the Alexandria database"}, "values": {"filled_shells": {"Ir 5d": {"electrons_per_atom": 8.2, "centre_eV": -3.15, "lower_mark_eV": -5.6, "upper_mark_eV": -1.3}, "Ge 4s": {"electrons_per_atom": 1.5, "centre_eV": -9.65, "lower_mark_eV": -11.2, "upper_mark_eV": -3.9}, "Ge 4p": {"electrons_per_atom": 3.0, "centre_eV": -4.21, "lower_mark_eV": -6.6, "upper_mark_eV": -1.0}, "Si 3p": {"electrons_per_atom": 2.8, "centre_eV": -4.19, "lower_mark_eV": -7.9, "upper_mark_eV": -0.7}}, "states_at_the_fermi_level_per_eV_per_atom": 0.4, "mean_states_per_eV_per_atom_in_ranges_from_the_fermi_level": {"−1.5 to 0 eV": 0.44, "−0.3 to 0 eV": 0.39, "0 to 0.3 eV": 0.48, "0 to 1.5 eV": 0.41}, "shares_at_the_fermi_level_percent": {"Ir 5d": 39, "Ge 4p": 22, "Ca 3d": 15, "Si 3p": 10, "Ge 4s": 4, "the rest": 11}, "states_at_the_fermi_level_per_eV_per_atom_of_its_element": {"Ca 3d": 0.29, "Ir 5d": 0.39, "Ge 4s": 0.052, "Ge 4p": 0.29, "Si 3p": 0.41}}, "ground_state": {"method": "r²SCAN", "program": "our DFT code", "energy_above_hull_meV_per_atom": 61, "magnetic_order": "none"}, "notes_on_the_results": {"notes": ["Within 1.5 eV of the Fermi level the density of states, per eV and atom and averaged over about 0.1 eV, is highest (0.63) at the lower end of that range. Within 1.5 eV of the Fermi level it is lowest (0.30) at +0.85 eV."]}, "run_times": {"this_property": ["Our DFT code, r²SCAN single point with density of states, 2 runs (10 atoms, 324 k-points, 1,792-point k-mesh for the density of states): 28 to 32 s each on 16 vCPUs (AMD EPYC).", "Of these, the runs added for the analysis of the shells (methods run: r²SCAN) used 8.5 vCPU-minutes.", "Of these, the runs added for the analysis of the Fermi level (methods run: r²SCAN) used 7.5 vCPU-minutes.", "A calculation may also rest on runs that weren't added for it."]}}